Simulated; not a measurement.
{"formula": "Sb2Se3", "space_group": "Pnma", "property": "the optical frequencies, with the atoms that move in each", "method": {"name": "lattice dynamics at Γ, starting from the crystal as relaxed in rev-vdW-DF2", "program": "VASP 6.6.1", "run_in": "rev-vdW-DF2", "as_run": ["VASP calculated the vibrations at Γ from displacements in rev-vdW-DF2, for the relaxed crystal."], "in_general": "The harmonic frequencies at the zone centre of the primitive cell are calculated in the ground state's own method and magnetic order, for a metal or an insulator. They leave out the longitudinal shift, anharmonicity and the rest of the zone, so they can't show that a crystal is stable. Against 15 or more crystals' measurements, r²SCAN's and HSE06's highest frequency was typically 2 or 3% off, more if soft. Our DFT code gives the force constants, or VASP the forces on displaced atoms, from which our own scripts take them. The scripts impose the crystal's symmetry and the acoustic sum rule, and find the modes."}, "notes": ["VASP calculated the vibrations at Γ from displacements in rev-vdW-DF2, for the relaxed crystal."], "caution": "Some of these results are doubtful; see the notes after them.", "values": {"lowest_optical_vibration_at_Γ_in_cm⁻¹": 16, "highest_vibration_at_Γ_without_the_longitudinal_shift_in_cm⁻¹": 212}, "structure": {"cell": {"a": 11.932, "b": 4.026, "c": 11.491}, "sites": [["Sb", "4c", 0.0237, 0.25, 0.17], ["Sb", "4c", 0.352, 0.25, 0.9598], ["Se", "4c", 0.0547, 0.25, 0.6323], ["Se", "4c", 0.2137, 0.25, 0.3029], ["Se", "4c", 0.3712, 0.25, 0.5529]], "relaxed_in": "rev-vdW-DF2", "starting_structure": "a measured one from the Crystallography Open Database"}, "notes_on_the_results": {"notes": ["Optical vibrations at Γ in cm⁻¹, each with the element that has the largest share of its kinetic energy: 16 (55% Sb), 28 (65% Sb), 38 (71% Sb), 39 (57% Sb), 43 (77% Sb), 44 (86% Sb), 45 (84% Sb), 51 (53% Sb), 52 (78% Sb), 53 (78% Sb), 54 (73% Sb), 56 (76% Sb), 56 (57% Sb), 59 (65% Sb), 59 (56% Se), 61 (52% Se), 70 (54% Sb), 75 (53% Sb), 81 (56% Sb), 83 (58% Se), 88 (55% Se), 89 (69% Se), 90 (63% Se), 94 (64% Se), 96 (54% Se), 102 (75% Se), 105 (95% Se), 108 (59% Se), 108 (96% Se), 114 (92% Se), 115 (92% Se), 122 (95% Se), 122 (96% Se), 126 (89% Se), 126 (82% Se), 127 (86% Se), 128 (89% Se), 137 (74% Se), 140 (74% Se), 140 (79% Se), 141 (82% Se), 147 (91% Se), 152 (91% Se), 164 (74% Se), 165 (72% Se), 169 (75% Se), 171 (75% Se), 172 (50% Se), 174 (54% Se), 177 (68% Se), 187 (61% Se), 190 (61% Se), 193 (63% Se), 197 (57% Se), 198 (56% Se), 206 (55% Se), 212 (58% Se). In a polar crystal these are the transverse frequencies.", "The lowest frequency is too near zero to tell whether the crystal would distort, since for such a vibration a real one under 20 cm⁻¹ can't be told from an imaginary one.", "Each element's frequency in cm⁻¹, if one of its atoms moved in every primitive cell, all in step, with the other atoms held, as a root mean square over sites and directions: Sb 107 and Se 128. The root mean square of all the frequencies at Γ, with the three acoustic ones as zero, is 120 cm⁻¹."], "on_the_method": {"caveats": ["The lowest frequency is too near zero to tell whether the crystal would distort, since for such a vibration a real one under 20 cm⁻¹ can't be told from an imaginary one."]}}, "run_times": {"this_calculation": ["VASP, rev-vdW-DF2 forces in one displaced cell for Γ phonons, 20 runs (20 atoms, 84 k-points): 5.8 to 17 min each on 16 vCPUs, summing to 3.2 h."]}}